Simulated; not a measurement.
{"formula": "Ba3Ge6O12N2", "space_group": "P-3", "property": "relaxed structure and formation energy", "method": {"name": "r²SCAN", "program": "dft", "known_error": "On oxides and halides in our tests, it missed measured formation enthalpies by 0.07 eV per atom and volumes by 1% on average. Its competing phases and elements may have used any of our builds. Put on one zero, their energies agreed within 0.13 meV per atom in nine of ten, but about one magnetic run in fifty ended in another state."}, "notes": ["A learned potential took the relaxation's first steps, and DFT finished it. No distortion of lower symmetry was looked for, except any that an order of spins or orbitals brings, so the crystal may be unstable against one.", "The hull is built from a list of measured and predicted phases of these elements, in the same method. Most of those were relaxed by a learned potential and then loosely by DFT, which in a few left the potential's cell as it was.", "A label such as Ba1 counts that element's sites, in the structure's order.", "The formation energy is relative to bcc Ba, diamond Ge, O₂ molecules and N₂ molecules.", "Our list of phases has no other structure of this formula, so none was compared.", "The gap in r²SCAN is typically 20 to 30% too narrow, by our tests."], "structure": {"cell": {"a": 7.774, "c": 6.648}, "sites": [["Ba", "1a", 0, 0, 0], ["Ba", "2d", "1/3", "2/3", 0.1062], ["Ge", "6g", 0.1624, 0.4035, 0.6176], ["O", "6g", 0.0218, 0.3168, 0.3913], ["O", "6g", 0.0469, 0.3571, 0.8454], ["N", "2d", "1/3", "2/3", 0.5621]], "relaxed_in": "r²SCAN", "before_relaxation": {"source": "a guess, made by putting other elements into another crystal's structure, and relaxing or resizing it with learned potentials", "space_group": "P-3", "cell": {"a": 7.752, "c": 6.666}, "sites": [["Ba", "1a", 0, 0, 0], ["Ba", "2d", "1/3", "2/3", 0.1046], ["Ge", "6g", 0.1622, 0.4035, 0.6172], ["O", "6g", 0.0221, 0.3166, 0.3908], ["O", "6g", 0.0475, 0.3584, 0.845], ["N", "2d", "1/3", "2/3", 0.5589]]}}, "values": {"formation_energy_eV_per_atom": -2.023, "energy_above_hull_meV_per_atom": 0, "cohesive_energy_eV_per_atom": 5.2, "band_gap_eV": 3.89, "gap_is_direct": false, "least_direct_gap_eV": 4.18, "density_g_per_cm3": 5.1, "volume_Å3_per_atom": 15.13, "magnetic_order": "none", "dimensions_of_bonding": 3, "is_polar": false, "nearest_neighbours_Å": {"Ge–O": 1.7, "Ge–N": 1.84, "Ba–O": 2.81}, "neighbours": {"Ba1": "12 O (6 at 2.81 and 6 at 3.53 Å)", "Ba2": "9 O (3 at 2.89, 3 at 2.90 and 3 at 3.20 Å) and 1 N at 3.03 Å [1 more N at 3.62 Å]", "Ge": "3 O (1 at 1.70 and 2 at 1.78 Å) and 1 N at 1.84 Å [GeO₃N tetrahedron, angles 103 to 121°]", "O1": "2 Ge at 1.78 Å (124° apart) and 2 Ba at 3.20 and 3.53 Å", "O2": "1 Ge at 1.70 Å and 3 Ba (1 at 2.81, 1 at 2.89 and 1 at 2.90 Å)", "N": "3 Ge at 1.84 Å and 1 Ba at 3.03 Å"}, "shortest_distances_of_other_pairs_Å": {"Ge–Ge": 3.11, "Ba–Ge": 3.71}, "lowest_mixture_of_other_formulas": [{"formula": "Ba3Ge6O9N4", "space_group": "P3", "share_of_atoms": 0.478, "formation_energy_eV_per_atom": -1.757, "structure_is_by_analogy": true}, {"formula": "BaGe4O9", "space_group": "P321", "share_of_atoms": 0.304, "formation_energy_eV_per_atom": -2.097, "structure_is_from": "the Materials Project"}, {"formula": "BaGeO3", "space_group": "C2/c", "share_of_atoms": 0.217, "formation_energy_eV_per_atom": -2.502, "structure_is_from": "OQMD"}], "energy_above_that_mixture_meV_per_atom": -1}, "notes_on_the_results": {"notes": ["Through its 12 O, Ba1 shares faces with 6 Ba, edges with 6 Ge, and corners with 6 Ge. Through its 9 O and 1 N, Ba2 shares faces with 3 Ba, edges with 3 Ba and 3 Ge, and corners with 9 Ge. Through its 3 O and 1 N, Ge shares edges with 2 Ba, and corners with 4 Ba and 4 Ge (Ge–N/O–Ge 116 to 124°).", "The relaxed crystal is itself among the listed phases, one built by analogy with a form of Ba₃Si₆O₁₂N₂.", "No moments survive from a start with parallel spins.", "The band gap is indirect, from A to Γ. The least direct gap lies at Γ."]}, "run_times": {"relaxation_and_ground_state": ["The learned potential PET-MAD, first guess at the structure, which DFT may not use (23 atoms): 12 s on 4 vCPUs (AMD EPYC).", "r²SCAN single point (23 atoms, 36 k-points, spin-polarised): 33 s on 4 vCPUs (AMD EPYC).", "r²SCAN single point (23 atoms, 150 k-points): 10 s on 16 vCPUs (AMD EPYC).", "r²SCAN relaxation (23 atoms, 36 k-points, 6 steps): 12 s on 16 vCPUs (AMD EPYC).", "r²SCAN single point with band energies (23 atoms, 36 k-points, bands at 50 k-points): 12 s on 16 vCPUs (AMD EPYC).", "r²SCAN single point with band energies (23 atoms, 36 k-points, bands at 6 k-points): 15 s on 4 vCPUs (AMD EPYC).", "Together these used 13 vCPU-minutes."]}}